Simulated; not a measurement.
{"material": "amorphous Al₅₃B₄₇ oxynitride with 15% N", "family": "silicate glasses and oxynitrides", "design": {"base": "Al", "second": "B", "second_percent": 47, "third": null, "third_percent": 0, "fourth": null, "fourth_percent": 0, "nitrogen": 15}, "nominal_atomic_percent": {"Al": 22.13, "B": 19.62, "N": 8.74, "O": 49.51}, "method": "One cell of this glass, which learned potentials quenched from the melt and DFT then relaxed. One cell's values scatter about the glass's. Springs kept the hot anions from pairing. So fast a quench leaves more disorder than a real glass has, and the composition may really crystallise or unmix. VASP then calculated the cells in r²SCAN+rVV10 at one k-point, without spin. A cell counts as relaxed if no force is over 0.15 eV/Å. A learned potential proposes how the ions follow a strain or a field, and directions in which it slides are pinned. That can leave one cell's modulus a fifth too high. The moduli are Voigt's averages, an upper bound. Neighbours are counted within 1.32 times the cation's usual distance to its three nearest anions, and their means are over the cations. The mean bond length averages each kind of bond's median. The formation energy is from the elements' crystals and molecules, whose runs had their own cutoff and k-meshes, with no correction. The electrons' responses are plain r²SCAN's. The spectrum is of independent electrons on a finer mesh, with the empty bands raised by HSE06's shift. Tauc's line is fitted where α is 30,000 to 200,000 per cm, and no gap is given where it ends well below the cells' lowest transitions. The index is at 633 nm, from ε∞ in a finite field, with that spectrum's dispersion.", "check_against_measurements": {"summary": "Against measurements on dense films and bulk glasses of oxides and oxynitrides, this method's mean error, and its root-mean-square error in a change, were: density 1% low and 5% (45 cases); Young's modulus 18% low and 21% (29 cases); index 1% high and 3% (34 cases); dielectric constant κ 3% low and 37% (76 cases); Tauc gap 13% low and 23% (31 cases, and 1 with no value). Over amorphous materials of all sorts, they were 1% high and 2% for 50 bond lengths, and 1% high and 13% for 53 coordination numbers. No formation energy or thermal conductivity was compared.", "properties": {"density": {"bar": "met", "least_change_taken_as_resolved": "12%"}, "Young's modulus": {"bar": "missed, with an error in a change of 21% (23% among films), against a bar of 11% and 64% for predicting no change", "least_change_taken_as_resolved": "26%"}, "refractive index": {"bar": "missed, with an error in a change of 4.1% among films, against a bar of 3.5% and 19% for predicting no change", "least_change_taken_as_resolved": "7%"}, "dielectric constant κ": {"bar": "missed, with an error in a change of 37% (45% among films), against a bar of 15% and 90% for predicting no change", "least_change_taken_as_resolved": "45%"}, "Tauc gap": {"bar": "missed, with an error in a change of 23%, against a bar of 9% and 39% for predicting no change", "least_change_taken_as_resolved": "26%"}, "mean bond length": {"bar": "missed, with an error in a change of 2.7% among films, against a bar of 2% and 22% for predicting no change", "least_change_taken_as_resolved": "4%"}, "mean coordination number": {"bar": "missed, with an error in a change of 13% (15% among films), against a bar of 10% and 69% for predicting no change", "least_change_taken_as_resolved": "17%"}}}, "atoms_in_the_cell": {"Al": 23, "B": 20, "N": 9, "O": 51}, "density_g_per_cm3": 2.647, "youngs_modulus_gpa": 107.188, "mean_coordination": 3.791, "mean_bond_length_angstrom": 1.667, "formation_energy_ev_per_atom": -2.587, "static_dielectric_constant": 6.609, "refractive_index": 1.663, "tauc_gap_ev": 5.628, "bulk_modulus_gpa": 86.142, "shear_modulus_gpa": 41.462, "electronic_dielectric_constant": 2.719, "hse06_gap_between_levels_at_gamma_ev": 4.973, "failures": [], "structure_from_the_learned_potential": {"cubic_cell_side_angstrom": 10.419, "positions_angstrom": {"Al": [[4.85, 6.17, 2.45], [1.416, 8.617, 5.151], [7.67, 4.445, 8.775], [9.082, 7.144, 4.162], [7.164, 1.11, 1.904], [4.283, 9.622, 5.651], [9.861, 9.969, 3.224], [1.964, 2.144, 1.684], [0.246, 9.635, 8.01], [5.613, 4.801, 6.108], [10.326, 7.039, 7.435], [1.75, 2.121, 7.259], [2.94, 6.817, 10.066], [8.599, 1.306, 9.466], [0.212, 5.136, 2.199], [4.599, 2.972, 1.776], [8.864, 1.97, 3.825], [4.347, 10.359, 2.572], [10.225, 7.965, 0.343], [3.02, 6.812, 6.666], [6.866, 9.212, 0.511], [8.308, 6.267, 1.258], [2.799, 1.498, 4.764]], "B": [[6.24, 7.899, 4.253], [0.44, 3.36, 5.112], [0.75, 0.141, 1.325], [6.709, 1.869, 7.829], [1.663, 0.661, 9.506], [1.301, 4.727, 7.047], [0.615, 0.839, 5.15], [5.133, 7.965, 8.743], [1.473, 5.584, 4.657], [3.037, 4.136, 10.038], [2.747, 4.27, 3.196], [6.286, 2.744, 4.198], [9.619, 2.763, 1.159], [5.03, 3.586, 8.389], [8.068, 10.235, 7.425], [8.323, 5.819, 6.462], [2.928, 8.15, 1.456], [6.557, 8.561, 6.656], [6.593, 4.694, 0.785], [4.428, 1.411, 7.167]], "N": [[9.157, 0.136, 8.226], [1.59, 0.54, 8.202], [1.041, 4.602, 5.626], [1.717, 5.258, 3.256], [7.769, 4.961, 0.047], [0.965, 2.141, 5.645], [5.339, 2.259, 7.904], [1.607, 0.75, 0.391], [1.711, 10.412, 4.924]], "O": [[3.854, 7.071, 1.246], [0.682, 0.871, 2.493], [8.543, 2.549, 2.001], [7.705, 2.607, 8.496], [0.445, 8.558, 6.659], [1.461, 6.077, 7.532], [2.321, 5.258, 10.126], [5.804, 7.885, 7.538], [7.172, 5.578, 5.855], [7.831, 8.971, 6.859], [8.739, 5.488, 7.751], [9.686, 2.282, 10.33], [3.119, 9.115, 2.328], [9.113, 5.863, 2.942], [5.908, 8.761, 5.4], [5.699, 3.692, 0.601], [3.115, 8.449, 6.065], [10.342, 9.471, 1.337], [5.989, 4.545, 8.004], [3.859, 7.351, 8.669], [10.192, 6.293, 0.86], [2.536, 2.891, 3.453], [5.947, 10.025, 1.883], [6.411, 5.7, 1.793], [9.312, 6.612, 5.885], [10.373, 8.062, 8.985], [4.037, 4.562, 2.72], [7.024, 0.699, 7.232], [1.928, 8.021, 0.483], [7.479, 0.505, 0.181], [7.434, 2.329, 4.727], [5.66, 8.526, 9.839], [5.164, 7.315, 3.706], [5.988, 2.306, 2.84], [5.432, 3.546, 4.885], [4.561, 0.097, 7.095], [3.858, 3.919, 8.945], [9.916, 3.364, 4.171], [3.388, 2.045, 6.465], [4.124, 5.607, 6.234], [7.517, 7.825, 3.927], [3.721, 1.402, 1.89], [8.33, 0.324, 2.923], [1.356, 3.692, 7.899], [8.214, 8.01, 0.746], [10.323, 8.402, 3.932], [4.255, 0.372, 4.315], [3.026, 3.257, 0.668], [9.746, 0.6, 4.758], [1.772, 6.829, 5.102], [0.366, 3.433, 1.594]]}}, "structure_relaxed_by_dft": {"cubic_cell_side_angstrom": 10.372, "positions_angstrom": {"Al": [[4.829, 6.143, 2.419], [1.421, 8.574, 5.117], [7.663, 4.431, 8.718], [9.043, 7.118, 4.116], [7.128, 1.113, 1.882], [4.268, 9.594, 5.641], [9.804, 9.927, 3.212], [1.951, 2.128, 1.692], [0.268, 9.586, 7.97], [5.577, 4.791, 6.083], [10.259, 7.004, 7.401], [1.748, 2.11, 7.256], [2.886, 6.783, 10.007], [8.567, 1.306, 9.409], [0.224, 5.133, 2.174], [4.579, 2.949, 1.751], [8.814, 1.954, 3.822], [4.323, 10.306, 2.58], [10.16, 7.937, 0.335], [3.009, 6.795, 6.671], [6.811, 9.172, 0.5], [8.259, 6.23, 1.249], [2.791, 1.511, 4.758]], "B": [[6.216, 7.885, 4.217], [0.436, 3.336, 5.109], [0.742, 0.133, 1.32], [6.684, 1.863, 7.798], [1.718, 0.623, 9.481], [1.299, 4.704, 7.036], [0.612, 0.822, 5.135], [5.089, 7.929, 8.689], [1.473, 5.56, 4.644], [2.99, 4.119, 9.988], [2.739, 4.253, 3.181], [6.246, 2.731, 4.188], [9.582, 2.752, 1.158], [5.015, 3.59, 8.374], [8.055, 10.188, 7.379], [8.283, 5.809, 6.403], [2.902, 8.114, 1.454], [6.54, 8.514, 6.623], [6.588, 4.644, 0.757], [4.414, 1.403, 7.174]], "N": [[9.147, 0.155, 8.166], [1.631, 0.512, 8.178], [1.045, 4.576, 5.614], [1.725, 5.252, 3.239], [7.774, 4.905, 0.046], [0.959, 2.119, 5.648], [5.318, 2.255, 7.912], [1.639, 0.703, 0.411], [1.713, 10.363, 4.874]], "O": [[3.822, 7.029, 1.221], [0.658, 0.88, 2.478], [8.501, 2.536, 1.995], [7.694, 2.61, 8.441], [0.446, 8.519, 6.617], [1.453, 6.06, 7.515], [2.257, 5.228, 10.109], [5.784, 7.83, 7.5], [7.124, 5.573, 5.806], [7.817, 8.912, 6.834], [8.712, 5.495, 7.7], [9.666, 2.248, 10.29], [3.096, 9.062, 2.345], [9.066, 5.825, 2.921], [5.887, 8.735, 5.373], [5.689, 3.638, 0.571], [3.108, 8.419, 6.048], [10.266, 9.431, 1.332], [5.981, 4.544, 7.969], [3.806, 7.316, 8.604], [10.145, 6.275, 0.849], [2.523, 2.879, 3.458], [5.907, 9.978, 1.868], [6.387, 5.671, 1.757], [9.276, 6.59, 5.823], [10.312, 8.031, 8.938], [4.028, 4.532, 2.678], [6.992, 0.686, 7.206], [1.899, 8.006, 0.472], [7.436, 0.503, 0.159], [7.39, 2.319, 4.732], [5.599, 8.495, 9.789], [5.141, 7.296, 3.669], [5.961, 2.294, 2.825], [5.383, 3.533, 4.868], [4.548, 0.088, 7.1], [3.843, 3.958, 8.908], [9.866, 3.342, 4.164], [3.382, 2.043, 6.463], [4.078, 5.567, 6.214], [7.492, 7.822, 3.882], [3.698, 1.39, 1.895], [8.268, 0.319, 2.916], [1.343, 3.673, 7.899], [8.155, 7.971, 0.723], [10.289, 8.361, 3.892], [4.253, 0.39, 4.313], [3.006, 3.215, 0.645], [9.691, 0.586, 4.745], [1.768, 6.804, 5.085], [0.375, 3.424, 1.595]]}}, "run_times": ["melt and quench on the learned potential PET-MAD-S 1.6 (with VASP's single points, to correct its pressure), 6 runs (103 atoms): 4,595 to 6,765 s each on 4 vCPUs (AMD EPYC, Intel Xeon).", "r²SCAN+rVV10 relaxation in VASP, 6 runs (103 atoms): 263 to 413 s each on 16 vCPUs (AMD EPYC, Intel Xeon).", "r²SCAN response to a field in VASP, 4 runs (103 atoms): 659 to 1,118 s each on 16 vCPUs (AMD EPYC, Intel Xeon).", "r²SCAN+rVV10 force constants in VASP, 4 runs (103 atoms): 462 to 672 s each on 16 vCPUs (AMD EPYC, Intel Xeon).", "r²SCAN+rVV10 elastic constants in VASP, 6 runs (103 atoms): 606 to 1,034 s each on 16 vCPUs (AMD EPYC).", "HSE06 levels in VASP, 4 runs (103 atoms): 96 to 214 s each on 16 vCPUs (AMD EPYC).", "r²SCAN optical spectrum in VASP, 4 runs (103 atoms): 327 to 571 s each on 16 vCPUs (AMD EPYC, Intel Xeon)."]}